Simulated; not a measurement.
{"formula": "Zr6RhGa", "space_group": "R-3", "property": "electric field gradients and quadrupole couplings", "method": {"name": "r²SCAN", "program": "dft", "known_error": "In our tests on 74 crystals, 83 quadrupole couplings of various elements lay typically 10% from the measured ones, and within 25% four times in five, though small ones can be far off."}, "notes": ["The gradients are for atoms at rest. Vzz is the tensor's principal value of largest size. A coupling is the size of eQVzz/h, for the isotope's tabulated quadrupole moment Q (Stone, IAEA, INDC(NDS)-0833, 2021)."], "caution": "Some of these results are doubtful; see the notes after them.", "values": {"sites": {"Zr": {"Vzz_1e21_V_per_m2": 11.5, "asymmetry": 0.56, "isotope": "91Zr", "quadrupole_coupling_size_MHz": 49.1, "highest_NQR_line_MHz": 14.0}, "Rh": {"Vzz_1e21_V_per_m2": 3.9, "asymmetry": 0.0}, "Ga": {"Vzz_1e21_V_per_m2": -0.96, "asymmetry": 0.0, "Vzz_axis": "along c", "isotope": "69Ga", "quadrupole_coupling_size_MHz": 3.96, "highest_NQR_line_MHz": 1.98}}}, "structure": {"cell": {"a": 7.942, "c": 8.982}, "sites": [["Zr", "18f", 0.0066, 0.2424, 0.2375], ["Rh", "3a", 0, 0, 0], ["Ga", "3b", 0, 0, 0.5]], "relaxed_in": "r²SCAN", "starting_structure": "a calculated one from the Alexandria database"}, "ground_state": {"method": "r²SCAN", "program": "dft", "energy_above_hull_meV_per_atom": 88, "magnetic_order": "none"}, "notes_on_the_results": {"notes": ["By Löwdin's projections, Ga's p orbital along the axis of Vzz holds 0.90 electrons, and the two across it 0.90 each on average. These counts move charge from anions to cations, so they compare only between sites with like neighbours, and to about 0.03 electron. In our tests an imbalance of under 0.2 electron followed the gradient poorly.", "At Zr and Rh, a coarser mesh of k-points may change the gradient by up to a quarter, or by 0.04 × 10²¹ V/m² where it is small."]}, "run_times": {"this_property": ["r²SCAN single point with electric field gradients, 2 runs (8 atoms): 14 s (1,088 k-points) and 15 s (2,662 k-points) on 16 vCPUs.", "r²SCAN single point (8 atoms, 648 k-points): 45 s on 4 vCPUs (Intel Xeon).", "Together these used 11 vCPU-minutes."]}}